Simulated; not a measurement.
{"conductor": "CuAl2 (θ phase)", "boundary": "Σ5 (310)[001] symmetric tilt boundary", "disorientation_deg": 36.9, "guest": "Ti in place of Cu", "series": ["The resistance that guests add to the Σ5 (310)[001] symmetric tilt boundary of CuAl2 (θ phase)", "The resistance that Ti adds to conductors' grain boundaries"], "method": "Landauer transmission at zero bias between two semi-infinite perfect crystals, from plane-wave PAW DFT in our DFT code, in r²SCAN, PBEsol and LAK (the meta-GGA of Lebeda, Aschebrock and Kümmel), all on one structure. The junction's potential comes from a slab of 324 atoms, with about 15 Å or more of each crystal, k-points that span 38 Å or more, a Gaussian smearing of 0.1 eV and no search for lower electronic states. Each crystal's potential comes from a bulk run of its own. The plane waves fade out smoothly around 450 eV in r²SCAN, 360 eV in PBEsol and 570 eV in LAK. The conductance per area, G, is averaged over the electrons' energies at 300 K, with the atoms at rest, and is summed over 397 inequivalent k-points in r²SCAN, which the program refined. With G₁ and G₂ the perfect crystals' ballistic conductances, the specific resistance is 1/G − (1/G₁ + 1/G₂)/2, a formula that takes the arriving electrons' directions to be randomised. 1 fΩ m² is 10⁻¹⁵ Ω m². Those sizes and methods are of the cell with 1.1 guests per nm². The clean boundary has the same cutoffs, in its own repeat.", "structure_found_by": "The clean boundary is flat, ordered and at 0 K. 829 trials on interatomic potentials, ranked by the learned potential PET-MAD, proposed its forms, at the crystal's own composition. r²SCAN relaxed the best in a periodic bicrystal, whose boundaries are about 13 Å apart, and this is the lowest that ended soundly, or the simplest that ties with it. It was then set between two perfect crystals at r²SCAN's lattice, which were held at the offset of that bicrystal's grains, and r²SCAN relaxed the 21 Å between them again, in a slab with about 7 Å or more of each. At 1.1 guests per nm², a learned potential proposed the guest's sites, r²SCAN relaxed 5 of them, and the lowest sound one was taken. Every cell was relaxed as a bicrystal with guests at one of its two boundaries, whose grains could part and slide, and then between perfect crystals as the clean one was. The guests are an ordered array, and not a random one. The dilute guest had no moment over 0.1 μB, so no cell has spin.", "tests": "On 15 ordered grain boundaries in 11 conductors, 25 Å of each crystal in the slab changed the resistance by at most 0.5%. Relaxing a region about 10 Å thicker around each of those boundaries changed its resistance by at most 2%. As a second code, SIESTA with TBtrans repeated 200 of our smaller ordered boundaries in PBEsol, on the same structures and by the same formula. Of those, 95 had a guest, and 183 were drawn at random. It gave no result on 2 more. Our DFT code's whole resistance differed from SIESTA's by a median 1.3%, and by at most 20%. In seven null tests, in which the guest was the host's own atom in a shaken supercell, the resistance came within 1.5% of the clean boundary's, and our margin for a real change is twice that. Without the refined run, what the guests add in the main method moved by a median 0.2% of the clean boundary's resistance, and by at most 3%, in 51 cells of 19 cases. A null test at copper's coherent twin was then 3.6% off, so without that run the margin is 7% at a boundary that reflects under a tenth.", "lab_check": "We found no usable measurement of what a known amount of an impurity adds to a boundary's resistance. On elemental metals' clean boundaries this method missed its lab check, as in earlier studies, since real polycrystals resisted up to several times as much.", "doubts": ["Some of these results are doubtful; see the notes after them."], "the_dilute_site": {"about": "In r²SCAN, PBEsol and RPBE, on r²SCAN's structures, scaled to each method's lattice, at a fixed length and at 0 K. A negative energy favours the boundary over the guest's lowest such site in the bulk. In 20 tests, twice the area moved such an energy by about 0.04 eV on average (3 to 6% of the mean size), and by 0.2 eV at most. The lab check above isn't of these energies.", "sort": "in place of Cu", "distance_from_the_boundary's_plane_A": 1.61}, "by_coverage": [{"guests_per_nm2": 1.1, "guests'_spacing_along_their_rows_and_between_those_A": [9.6, 9.5], "doubts": ["Some of these results are doubtful; see the notes after them."], "results": {"r²SCAN": {"specific_resistance_fOhm_m2": 0.767, "conductance_per_fOhm_m2": 0.5412, "perfect_crystal's_ballistic_conductance_per_fOhm_m2": 0.925, "percent_of_channels_reflected": 41.5, "program's_estimate_of_the_k_sum's_error_in_the_conductance_percent": 0.9}, "PBEsol": {"specific_resistance_fOhm_m2": 0.715, "conductance_per_fOhm_m2": 0.5681, "perfect_crystal's_ballistic_conductance_per_fOhm_m2": 0.957, "percent_of_channels_reflected": 40.6, "program's_estimate_of_the_k_sum's_error_in_the_conductance_percent": 0.8}, "LAK": {"specific_resistance_fOhm_m2": 0.792, "conductance_per_fOhm_m2": 0.5286, "perfect_crystal's_ballistic_conductance_per_fOhm_m2": 0.909, "percent_of_channels_reflected": 41.9, "program's_estimate_of_the_k_sum's_error_in_the_conductance_percent": 0.9}}, "clean_boundary's_specific_resistance_fOhm_m2": {"r²SCAN": 0.502, "PBEsol": 0.447, "LAK": 0.524}, "added_resistance_fOhm_m2": {"r²SCAN": 0.265, "PBEsol": 0.268, "LAK": 0.268}, "added_as_percent_of_the_clean": {"r²SCAN": 53, "PBEsol": 60, "LAK": 51}, "agreement": "All 3 methods with a value have it raise the resistance, by 51% to 60%.", "in_r²SCAN": {"guest's_neighbours_within_1.25_times_its_shortest_bonds_A": {"Cu": [2.56, 2.89], "Al": [2.66, 2.67, 2.73, 2.8, 2.8, 2.83, 2.89, 2.96, 2.96, 3.25]}, "widening_over_the_clean_boundary_A": 0.06, "grains'_slide_from_the_start_A": 0.19, "largest_change_in_a_distance_under_3.5_A_from_the_start_A": 0.08, "guest's_Bader_charge_e": "left out, as the program doubted its basins"}, "notes_on_the_results": {"doubts": ["In r²SCAN and PBEsol and LAK this cell or the clean one lacks the second, refined self-consistent run, so their difference is less sure."]}}], "the_boundary": {"about": "In r²SCAN, for the clean boundary in the periodic bicrystal. A bond joins unlike atoms within 3.2 Å. An atom is disturbed if its neighbours lie, as a root mean square, over a tenth of the shortest bond from their places in either grain.", "lattice_constants_A": [6.001, 6.001, 4.8], "energy_J_m2": 0.273, "excess_volume_A3_per_A2": 0.07, "repeat's_area_A2": 45.5, "the_boundary's_plane_is": "a mirror", "disturbed_atoms_per_nm2": 22.0, "net_bonds_missing_per_nm2": 0.0, "shortest_distances_A": {"bicrystal": {"Al–Al": 2.64, "Al–Cu": 2.38, "Cu–Cu": 2.35}, "bulk": {"Al–Al": 2.7, "Al–Cu": 2.56, "Cu–Cu": 2.4}}}, "structure_at_1.1_guests_per_nm2": {"guest's_place_among_the_atoms_between_counted_from_0": 56, "repeat_in_the_plane_A": [[9.5995, 0.0, 0.0], [-2.3999, 9.4891, 0.0]], "lower_crystal": {"fills_the_heights_below_A": 2.873, "vectors_A": [[4.7997, 0.0, 0.0], [-2.3999, 9.4891, 0.0], [-2.3999, 3.7956, 1.8978]], "atoms_A": [["Cu", 1.217, 2.838, 5.72], ["Cu", 3.617, 2.838, 5.72], ["Al", 0.017, -0.613, 7.878], ["Al", 2.417, 4.392, 7.358], ["Al", 0.017, 2.579, 7.962], ["Al", 2.417, 1.2, 7.273]]}, "atoms_between_A": [["Al", 4.823, 3.095, 3.492], ["Al", 0.012, 3.094, 3.486], ["Al", 4.818, 6.297, 3.553], ["Al", 0.01, 6.298, 3.551], ["Cu", 1.217, 8.537, 3.824], ["Cu", 3.619, 8.541, 3.82], ["Cu", 6.02, 8.531, 3.816], ["Cu", -1.183, 8.535, 3.823], ["Al", 2.423, 1.284, 4.078], ["Al", 7.227, 1.285, 4.089], ["Al", 2.42, 4.463, 4.162], ["Al", 7.219, 4.467, 4.177], ["Al", 2.426, 6.9, 5.342], ["Al", 7.229, 6.895, 5.376], ["Al", 4.824, 0.585, 5.474], ["Al", 0.021, 0.592, 5.459], ["Cu", 1.22, 2.82, 5.708], ["Cu", 3.631, 2.815, 5.724], ["Cu", 6.026, 2.821, 5.749], ["Cu", 8.424, 2.825, 5.745], ["Al", -0.003, 5.08, 5.953], ["Al", 4.86, 5.077, 5.944], ["Al", 0.018, 8.289, 6.064], ["Al", 4.842, 8.28, 6.056], ["Al", 2.423, 4.476, 7.168], ["Al", 7.234, 1.179, 7.312], ["Al", 2.421, 1.206, 7.315], ["Al", 7.231, 4.389, 7.361], ["Cu", 3.654, 6.643, 7.559], ["Cu", 1.224, 6.668, 7.567], ["Cu", 6.042, 6.63, 7.613], ["Cu", -1.156, 6.615, 7.63], ["Al", 7.201, 8.858, 7.879], ["Al", 2.412, 8.871, 7.905], ["Al", 0.025, 2.566, 7.983], ["Al", 4.832, 2.538, 7.992], ["Al", 4.835, 4.996, 9.191], ["Al", 0.128, 4.998, 9.247], ["Al", -0.004, 8.141, 9.279], ["Al", 4.816, 8.086, 9.341], ["Al", 2.409, 3.296, 9.509], ["Cu", 1.182, 0.855, 9.523], ["Cu", 6.012, 0.843, 9.551], ["Cu", 8.393, 0.915, 9.607], ["Cu", 3.585, 0.938, 9.631], ["Al", 2.459, 6.292, 9.679], ["Al", 7.297, 3.2, 9.723], ["Al", 7.222, 6.31, 9.836], ["Al", 5.005, 2.585, 10.97], ["Al", 0.137, 2.532, 11.097], ["Al", 2.269, 8.589, 11.109], ["Al", 6.947, 8.653, 11.133], ["Cu", -1.172, 4.716, 11.35], ["Cu", 5.997, 4.753, 11.427], ["Cu", 2.765, 2.484, 11.73], ["Al", 4.327, 6.705, 11.758], ["Ti", 1.686, 4.804, 11.754], ["Al", 2.147, 0.188, 11.75], ["Al", -0.191, 6.879, 11.803], ["Al", 6.967, 0.683, 11.89], ["Al", 4.206, 4.286, 13.079], ["Al", 4.376, 1.164, 13.256], ["Cu", 5.679, 8.358, 13.349], ["Al", 9.301, 1.088, 13.378], ["Al", -0.34, 3.984, 13.396], ["Cu", 3.318, 8.488, 13.4], ["Al", 6.929, 6.039, 13.393], ["Cu", -1.526, 8.329, 13.424], ["Al", 6.686, 3.095, 13.424], ["Cu", 0.904, 8.385, 13.479], ["Al", 2.145, 6.326, 13.887], ["Al", 2.027, 2.903, 14.001], ["Al", 6.882, 0.683, 14.903], ["Al", 2.075, 0.472, 15.037], ["Al", 4.565, 6.922, 15.08], ["Al", -0.407, 6.874, 15.121], ["Cu", 5.663, 4.661, 15.243], ["Cu", 8.023, 4.651, 15.356], ["Cu", 0.875, 4.696, 15.392], ["Cu", 3.285, 4.685, 15.405], ["Al", 4.476, 2.451, 15.59], ["Al", 2.133, 8.727, 15.657], ["Al", 6.854, 8.696, 15.665], ["Al", -0.318, 2.455, 15.72], ["Al", 6.862, 6.277, 16.899], ["Al", 2.084, 6.327, 16.911], ["Al", 6.845, 3.147, 16.988], ["Al", 2.091, 3.105, 17.019], ["Cu", 5.685, 0.89, 17.191], ["Cu", 8.066, 0.871, 17.208], ["Cu", 3.29, 0.858, 17.233], ["Cu", 0.88, 0.855, 17.251], ["Al", 4.47, 8.126, 17.489], ["Al", -0.324, 8.119, 17.524], ["Al", 4.491, 4.924, 17.592], ["Al", -0.352, 4.924, 17.613], ["Al", -0.33, 2.497, 18.792], ["Al", 4.476, 2.503, 18.792], ["Al", 6.873, 8.813, 18.878], ["Al", 2.085, 8.824, 18.88], ["Cu", 5.672, 6.581, 19.122], ["Cu", 0.874, 6.569, 19.134], ["Cu", 3.273, 6.578, 19.134], ["Cu", -1.529, 6.572, 19.151], ["Al", 6.866, 4.335, 19.405], ["Al", 2.071, 4.339, 19.413], ["Al", 6.866, 1.136, 19.471], ["Al", 2.077, 1.122, 19.489], ["Al", -0.33, 8.203, 20.696], ["Al", 4.469, 8.216, 20.685], ["Al", -0.33, 5.017, 20.786], ["Al", 4.474, 5.016, 20.768], ["Cu", 3.266, 2.774, 21.029], ["Cu", 0.868, 2.774, 21.027], ["Cu", 8.068, 2.771, 21.029], ["Cu", 5.67, 2.775, 21.028], ["Al", 4.471, 0.534, 21.289], ["Al", 9.269, 0.531, 21.289], ["Al", 2.073, 6.832, 21.377], ["Al", 6.865, 6.831, 21.377], ["Al", 2.068, 4.416, 22.578], ["Al", 6.869, 4.416, 22.577], ["Al", 2.069, 1.218, 22.662], ["Al", 6.867, 1.219, 22.662], ["Cu", 3.269, 8.468, 22.931], ["Cu", 0.871, 8.468, 22.929], ["Cu", -1.532, 8.469, 22.935], ["Cu", 5.67, 8.469, 22.928], ["Al", 4.472, 6.227, 23.186], ["Al", -0.328, 6.23, 23.193], ["Al", 4.47, 3.03, 23.264], ["Al", -0.33, 3.033, 23.264]], "upper_crystal": {"fills_the_heights_above_A": 23.877, "vectors_A": [[-4.7997, 0.0, 0.0], [2.3999, -9.4891, 0.0], [2.3999, -3.7956, 1.8978]], "atoms_A": [["Cu", 0.872, 0.872, 17.235], ["Cu", -1.528, 0.872, 17.235], ["Al", 2.072, 4.323, 19.392], ["Al", -0.328, -0.681, 18.872], ["Al", 2.072, 1.132, 19.477], ["Al", -0.328, 2.51, 18.788]]}}, "notes_on_the_results": {"doubts": ["Its disturbed atoms lie in separate layers, or spread over more than 9 Å, so it may include a fault beside the named boundary, and its values are those of the whole.", "The dilute search set a lower form aside, since the host changed in it or the guest left."]}, "run_times": ["r²SCAN relaxation between two leads, in our DFT code (114 atoms): 16 s on one H200.", "r²SCAN relaxation of a bicrystal and its third vector, in our DFT code (168 atoms): 175 s on 32 vCPUs (AMD EPYC 9755).", "r²SCAN relaxation of a bicrystal and its third vector, in our DFT code (168 atoms): 11 s on one H100.", "r²SCAN relaxation between two leads, in our DFT code (228 atoms): 334 s on 32 vCPUs (AMD EPYC 9755).", "r²SCAN transmission in our DFT code, 2 runs (162 to 324 atoms): 82 to 302 s each on one H100.", "PBEsol transmission in our DFT code (324 atoms): 242 s on one H100.", "LAK transmission in our DFT code, 2 runs (162 to 324 atoms): 117 to 401 s each on one H100.", "PBEsol transmission in our DFT code (162 atoms): 914 s on 32 vCPUs (AMD EPYC 9755)."]}